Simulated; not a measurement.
{"formula": "Ba2YTaO6", "space_group": "Fm-3m", "property": "point defect", "of": {"defect": "Ta vacancy"}, "method": {"name": "DD-RSH-CAM supercell at one k-point, with the atoms held where r²SCAN left them after a search in PBEsol, and corrected for its size", "program": "VASP 6.6.1, with our DFT code for the band gap and the permittivities, and pydefect 0.10.1 for the correction"}, "notes": ["Each charge's spin was chosen at a k-point that splits degenerate levels, and in PBEsol unless another came close there, so a higher one may be the true one. Only the nearest neighbours are listed, so longer bonds may be left out.", "The remaining notes are on the crystal's structure and ground state.", "In a wide-gap oxide of Ti, V, Nb, Ta, Mo or W, the gap in r²SCAN is typically 0 to 15% below the measured edge of absorption, by our tests."], "caution": "Some of these results are doubtful; see the notes after them.", "structure": {"cell": {"a": 8.458}, "sites": [["Ba", "8c", 0.25, 0.25, 0.25], ["Y", "4a", 0, 0, 0], ["Ta", "4b", 0.5, 0.5, 0.5], ["O", "24e", 0.2643, 0, 0]], "relaxed_in": "r²SCAN", "starting_structure": "a calculated one from the Materials Project"}, "values": {"host_band_gap_eV": 6.22, "stable_charges": null, "transition_levels": [{"charges": "+3/+2", "above_valence_band_eV": 2.19, "below_conduction_band_eV": 4.03}, {"charges": "+2/-1", "above_valence_band_eV": null, "below_conduction_band_eV": null}, {"charges": "-1/-5", "above_valence_band_eV": null, "below_conduction_band_eV": null}]}, "ground_state": {"method": "r²SCAN", "program": "our DFT code", "energy_above_hull_meV_per_atom": 0, "magnetic_order": "none"}, "notes_on_the_results": {"notes": ["The perfect crystal gains by a distortion that a defect or a carrier set off in another calculation, so it is probably unstable at 0 K, and these numbers are for the undistorted form.", "Charges from +3 to −5 were calculated, in a supercell of 60 atoms whose images lie 10.4 Å apart. There, at one mean-value k-point, away from Γ, VASP relaxed 64 defect structures with PBEsol, and then, with r²SCAN, the best at each charge that the defect held. A relaxation stops, often at its first step in the second functional, once it is predicted to gain under 4 meV more in the first or 8 meV in the second, and that gain is counted. One that runs out of steps may have up to 50 meV left. The size correction (after Kumagai and Oba) uses a static permittivity of 44.", "VASP then ran DD-RSH-CAM on nine of the defect's structures and on the perfect cell, with the atoms held. Those are the states that were stable in r²SCAN or might become so, and the hybrid hasn't tested any other charge. The valence-band top is the perfect cell's highest level, moved by r²SCAN's step from its k-point to the true top, and the gap of 6.2 eV is DD-RSH-CAM's by our DFT code. These values leave out spin–orbit coupling, which narrows the ground state's gap by 0.07 eV. DD-RSH-CAM's share of exact exchange falls from 100% at short range to 24% at long range, which is the inverse of the crystal's electronic permittivity, and is half way between at 0.3 Å. Where a band edge is made of d levels whose shell isn't full, DD-RSH-CAM's gap can be far too wide: by 1 to 3 eV in the monoxides from MnO to NiO (Liu et al., 2020, J. Phys.: Condens. Matter 32, 015502). In our tests it is 0.7 eV too wide in TiO₂, whose shell is empty, and in LiCoO₂, whose cobalt has no moment, it is 6.5 eV where HSE06 gives 4.2.", "The study in r²SCAN has these doubts. The closed shell at a charge of −3 came out unstable beside a stable open one, from whose structure it wasn't started. So a lower form or spin of it may have been missed, and its energy and levels aren't settled. The hybrid ran only on its structures, so a level beside a charge of −3 isn't settled here either.", "A hybrid can put a charge's structures and spins in another order than r²SCAN does, and tends to favour bonds between anions. So any other one that r²SCAN had relaxed was to be repeated too, if by r²SCAN's differences of energy it would come within 0.2 eV of being stable in DD-RSH-CAM, or within 0.8 eV where it has more such bonds than r²SCAN's choice. That added one run, at a charge of 0, but that changes none of the stable states.", "As the Fermi level rises through the gap, the defect's charge seems to go from +3 to +2, then −1, then −5. (+3/+2) lies 2.19 eV above the valence-band top and 4.03 eV below the conduction-band bottom.", "At a charge of −5, its 6 nearest O (at first 1.99 Å away) move about 0.25 Å outwards. At a charge of −1, one O atom nearby moves 1.7 Å, and then has 2 O at 1.47 Å. At a charge of +2, with one unpaired electron and 92% of the atoms' spin on two O, one O atom nearby moves 1.7 Å, and then has 2 O at 1.45 Å, while one other O atom moves 1.0 Å, and 5 atoms have between them formed 3 O–O bonds of 1.39 to 1.45 Å. At a charge of +3, with two unpaired electrons and 76% of the atoms' spin on two O, one O atom nearby moves 1.7 Å, and then has 2 O at 1.43 Å, while one other O atom moves 1.3 Å, and 5 atoms have between them formed 3 O–O bonds of 1.36 to 1.44 Å.", "At a charge of +2, DD-RSH-CAM leaves a force of 3.1 eV/Å, net of any in the perfect cell, on an atom, so that state might gain up to some tenths of an eV by relaxing.", "At a charge of −3 or above, the vacancy's holes can bond the anions around it in many ways. So further starting structures brought those anions together, or moved one towards the empty site. The most promising new structures, if any, were also relaxed in r²SCAN, and count where it finds them clearly lower. A still lower one isn't ruled out. At a charge of −5 the correction for the cell's size is 2.9 eV. It takes the charge as a point, and hasn't been tested here at so high a charge, so what rests on that state is less sure than usual. Not every starting structure settled in the search for a distortion that traps a hole at a charge of −5, so a lower state at a charge of −4 may have been missed.", "Another form of this crystal is 1 meV per atom lower, so this one may be unstable to a distortion that this supercell can't hold.", "Separate calculations, on this crystal or similar ones, suggest that, at a charge of −2, −3, −4 or −5, the vacancy may have a lower structure than this search found, in which an atom of another element has left its own site for the empty one. So the values that this is estimated to change most aren't given, and others may be off by some tenths of an eV. The other values and notes are for the structures that were found, which may persist behind a barrier that wasn't calculated."], "on_the_method": {"known_error": "This sort of defect wasn't checked systematically, but donors' levels deeper than 0.1 eV were 0.4 eV from measured ones on average, and anion vacancies' 0.2 eV."}}, "run_times": {"this_property": ["Our DFT code, r²SCAN DFPT permittivity and Born charges with their ground state (10 atoms, 4×4×4 k-mesh, further k-points of its own for the field's response): 17 s on 4 vCPUs (AMD EPYC).", "Our DFT code, RPA@r²SCAN dielectric matrix at one q-point with its ground state (10 atoms, 4 k-points, 631 empty bands, 150 eV screening cutoff): 8 s on 16 vCPUs (AMD EPYC).", "Our DFT code, DD-RSH-CAM single point (10 atoms, 4×4×4 k-mesh): 16 s on 16 vCPUs (AMD EPYC).", "Our DFT code, HSE06 single point (10 atoms, 4×4×4 k-mesh): 15 s on 16 vCPUs (AMD EPYC).", "Our DFT code, r²SCAN single point with band energies (10 atoms, 5×5×5 k-mesh, bands at 4 k-points): 6 s on 4 vCPUs (AMD EPYC).", "Our DFT code, r²SCAN DFPT Γ-point phonons, permittivity and Born charges with their ground state (10 atoms, 4×4×4 k-mesh, further k-points of its own for the field's response): 40 s on 4 vCPUs (Intel Xeon).", "pydefect, finite-size charge corrections, 86 runs: 1 to 3 s each on 4 vCPUs, summing to 3.1 min.", "Its runs, timed or not, include those on the perfect crystal, and the semilocal search for the defect's structures."]}}